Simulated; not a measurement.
{"stack_from_the_bottom_up": "Ag(111) | Ru(0001)", "subject": "The electrical resistance and the adhesion of a clean, sharp join of two conductors, as at the floor of a via in a chip's wiring.", "series": ["Sharp joins with Ag(111) (what changes is the other conductor, and with it the match of the lattices)", "Sharp joins with Ru(0001) (what changes is the other conductor, and with it the match of the lattices)"], "method": {"structure": "Plane-wave PAW r²SCAN in our DFT code, at 0 K, with a smooth cutoff centred on 450 eV and no spin–orbit coupling. The slab has 126 atoms and 85 Å², with vacuum beyond it and a dipole correction. Its crystals share one plane lattice, at which each bulk was relaxed along the normal. Each lead's outer planes keep that bulk's spacing, and the upper ones move as one block. The rest was relaxed with 12 k-points in the plane and 0.2 eV of Gaussian smearing, without spin.", "search": "The learned potentials PET-MAD-XS and PET-MAD proposed forms, in 450 relaxations and short anneals. Those varied each crystal's translation and twin, and the number of each lead's atoms at its face (by whole formula units), which come from or go to its bulk. 2 of 2 independent searches ended within 0.01 J/m² of PET-MAD's lowest. r²SCAN relaxed 7 forms, and the lowest that kept both leads' crystals whole is given, whose start PET-MAD had put 0.07 J/m² over its own. The faces, their terminations and orientation, and the repeat were chosen, and not searched. The interfaces were kept sharp, so mixing and reaction weren't tried.", "resistance": "Landauer transmission at zero bias between two semi-infinite perfect crystals, from plane-wave PAW DFT in our DFT code, in r²SCAN, PBEsol and LAK (the meta-GGA of Lebeda, Aschebrock and Kümmel), all on one structure. The junction's potential comes from a slab of 252 atoms, with about 15 Å or more of each crystal, k-points that span 38 Å or more, a Gaussian smearing of 0.1 eV and no search for lower electronic states. Each crystal's potential comes from a bulk run of its own. The plane waves fade out smoothly around 450 eV in r²SCAN, 360 eV in PBEsol and 570 eV in LAK. The conductance per area, G, is averaged over the electrons' energies at 300 K, with the atoms at rest, and is summed over 74 inequivalent k-points in r²SCAN, on a fixed mesh of 12×12. With G₁ and G₂ the perfect crystals' ballistic conductances, the specific resistance is 1/G − (1/G₁ + 1/G₂)/2, a formula that takes the arriving electrons' directions to be randomised. 1 fΩ m² is 10⁻¹⁵ Ω m².", "adhesion": "The work of adhesion parts two materials. A bare lead is left with a perfect, pure face, for which any atoms come from or go to its bulk. Each half keeps the stack's plane lattice, and was shaken and relaxed by r²SCAN, with no search for reconstructions. The energies are single points with 22 k-points and 0.15 eV of smearing, extrapolated to none, each with a search for lower electronic states, which tries other magnetic orders in r²SCAN only. PBEsol and RPBE use r²SCAN's structures, scaled evenly to their own mean volume of the two leads."}, "checks_and_errors": {"resistance": "This method missed its lab check. On sharp joins of 27 pairs of elemental metals, the main method differed from the resistances measured in cold, mostly sputtered multilayers by a factor of 1.8 on average, with 16 too high, and several off by over threefold. A magnet counted by a quarter of the sum of its two spins' resistances. Without the 4 pairs that mix most in those samples the mean factor was 1.6. Where two pairs' measurements differ by over 75%, it ordered them rightly 83% of the time. Through a layer of h-BN it was many orders of magnitude under the one measurement, whose transferred sheet may not have been in clean contact. We found no usable measurement for a conducting liner, a residue or a compound's join. As a second code, SIESTA with TBtrans repeated 88 of our smaller junctions in PBEsol, on the same structures and by the same formula. Of those, 53 had a liner or residue, and 81 were drawn at random. It gave no result on 2 more. It hadn't finished 2 more. Our DFT code's whole resistance differed from SIESTA's by a median 1.9%, and by at most 17%.", "adhesion": "Works of adhesion missed our lab check, on 12 similar pairs, nearly all with Cu. Clean cells at 0 K differed from the measurements, most of which were made hot, by 99% of their size on average (10 too high).", "our_tests_of_these_stacks": "In 12 stacks, longer leads with refined k-points moved the resistance by under 4%, but by 9% through graphene. In eight, denser k-points moved the work by under 1%. Relaxing 4 Å more of each lead moved the work by up to 3%, and the resistance by up to 4% in six joins and by 5, 9 and 21% through three crystalline films. In 12 joins drawn at random, a search of twice the effort from another seed found a form over 0.01 J/m² lower once, by 0.02 J/m². Another orientation can change both values far more.", "limits": "A real join is often rough, mixed or contaminated. A small repeat has no widely spaced misfit dislocations, and fixes the crystals' orientation and strain."}, "layers_in_r²SCAN": {"lower Ag": {"crystal": "fcc", "surface_cells": 12, "principal_strains_in_the_plane_percent": [-1.5, -1.5], "strain_along_the_normal_percent": 1.5}, "upper Ru": {"crystal": "hcp", "surface_cells": 13, "principal_strains_in_the_plane_percent": [1.6, 1.6], "strain_along_the_normal_percent": -0.8, "least_angle_between_its_closest_rows_and_those_of_the_crystal_below_deg": 16}, "atoms_added_to_the_lower_and_the_upper_lead's_perfect_face": [1, 0]}, "resistance": {"by_method": {"r²SCAN": {"specific_resistance_fOhm_m2": 1.92, "conductance_per_fOhm_m2": 0.3573, "perfect_crystal's_ballistic_conductance_per_fOhm_m2": {"lower Ag": 0.861, "upper Ru": 1.66}, "percent_of_channels_reflected": {"lower Ag": 58.5, "upper Ru": 78.5}, "percent_that_must_reflect_for_want_of_a_channel_at_the_same_wavevector_of_this_cell": {"lower Ag": 0.0, "upper Ru": 48.0}, "change_in_the_resistance_on_every_other_k_point_percent": 0.8}, "PBEsol": {"specific_resistance_fOhm_m2": 1.96, "conductance_per_fOhm_m2": 0.3509, "perfect_crystal's_ballistic_conductance_per_fOhm_m2": {"lower Ag": 0.856, "upper Ru": 1.66}, "percent_of_channels_reflected": {"lower Ag": 59.0, "upper Ru": 78.8}, "percent_that_must_reflect_for_want_of_a_channel_at_the_same_wavevector_of_this_cell": {"lower Ag": 0.0, "upper Ru": 48.0}, "change_in_the_resistance_on_every_other_k_point_percent": 0.1}, "LAK": {"specific_resistance_fOhm_m2": 1.9, "conductance_per_fOhm_m2": 0.3603, "perfect_crystal's_ballistic_conductance_per_fOhm_m2": {"lower Ag": 0.863, "upper Ru": 1.67}, "percent_of_channels_reflected": {"lower Ag": 58.3, "upper Ru": 78.5}, "percent_that_must_reflect_for_want_of_a_channel_at_the_same_wavevector_of_this_cell": {"lower Ag": 0.0, "upper Ru": 48.0}, "change_in_the_resistance_on_every_other_k_point_percent": 1.8}}, "range_across_methods_as_percent_of_their_mean": 3.4, "what_it_adds_to_a_via_of_10_by_10_nm_in_r²SCAN_ohm": 19.2, "specific_resistance_if_the_join_scattered_every_electron_at_random_from_r²SCAN's_leads_fOhm_m2": 0.881}, "adhesion": {"lower Ag | upper Ru": {"work_of_adhesion_J_m2": {"r²SCAN": 2.43, "PBEsol": 2.69, "RPBE": 1.76}, "work_functions_of_the_parted_faces_in_r²SCAN_eV": {"lower half": 4.47, "upper half": 4.88}}}, "other_low_forms": [{"r²SCAN_energy_over_the_given_form_J_m2": 0.002, "atoms_added_to_the_lower_and_the_upper_lead's_perfect_face": [0, 0], "r²SCAN_specific_resistance_fOhm_m2": 1.74}], "with_copper_for_comparison": {"Ag(111) | Cu(111)": {"specific_resistance_fOhm_m2": {"r²SCAN": 0.248, "PBEsol": 0.238, "LAK": 0.262}, "work_of_adhesion_J_m2": {"r²SCAN": 2.04, "PBEsol": 2.21, "RPBE": 1.32}}, "Cu(111) | Ru(0001)": {"specific_resistance_fOhm_m2": {"r²SCAN": 1.05, "PBEsol": 1.06, "LAK": 1.04}, "work_of_adhesion_J_m2": {"r²SCAN": 3.33, "PBEsol": 3.56, "RPBE": 2.57}}}, "bonds_and_charges_in_r²SCAN": {"lower Ag | upper Ru": {"spacing_of_the_two_first_layers_A": 2.43, "their_ranges_of_heights_A": [0.1, 0.02], "pairs_of_the_two_materials": {"Ag-Ru": {"shortest_A": 2.85, "within_3.48_A": {"per_nm2": 45.9, "mean_A": 2.9}}}, "atoms_at_the_interface": {"lower Ag": {"Ag": {"atoms": 13, "mean_bader_charge_e": -0.03}}, "upper Ru": {"Ru": {"atoms": 13, "mean_bader_charge_e": -0.01}}}}, "the leads' deeper relaxed planes": {"lower Ag": {"Ag": {"atoms": 24, "mean_bader_charge_e": 0.0}}, "upper Ru": {"Ru": {"atoms": 26, "mean_bader_charge_e": 0.02}}}, "net_bader_charge_e_per_nm2": {"lower Ag": -0.4, "upper Ru": 0.4}}, "structure": {"about": "The relaxed slab. Its first 24 atoms and its next 26 are perfect crystal, which the lower and the upper lead continue.", "cell_A": [[9.9028, 0.0, 0.0], [-4.9514, 8.5761, 0.0], [0.0, 0.0, 34.0]], "atoms_A": [["Ag", -3.301, 5.717, 8.905], ["Ag", 1.65, 0.0, 8.905], ["Ag", 1.65, 2.859, 8.905], ["Ag", 1.65, 5.717, 8.905], ["Ag", 6.602, 0.0, 8.905], ["Ag", 6.602, 2.859, 8.905], ["Ag", -0.825, 4.288, 8.905], ["Ag", -0.825, 7.147, 8.905], ["Ag", 4.126, 1.429, 8.905], ["Ag", 4.126, 4.288, 8.905], ["Ag", 4.126, 7.147, 8.905], ["Ag", -0.825, 1.429, 8.905], ["Ag", -4.126, 7.147, 6.5], ["Ag", 0.825, 1.429, 6.5], ["Ag", 0.825, 4.288, 6.5], ["Ag", 0.825, 7.147, 6.5], ["Ag", 5.777, 1.429, 6.5], ["Ag", 5.777, 4.288, 6.5], ["Ag", -1.65, 5.717, 6.5], ["Ag", 3.301, 0.0, 6.5], ["Ag", 3.301, 2.859, 6.5], ["Ag", 3.301, 5.717, 6.5], ["Ag", 8.252, 0.0, 6.5], ["Ag", -1.65, 2.859, 6.5], ["Ru", -2.507, 8.124, 24.974], ["Ru", 0.159, 7.464, 24.974], ["Ru", 2.825, 6.804, 24.974], ["Ru", 5.491, 6.145, 24.974], ["Ru", -1.746, 5.485, 24.974], ["Ru", 0.921, 4.825, 24.974], ["Ru", 3.587, 4.166, 24.974], ["Ru", 6.253, 3.506, 24.974], ["Ru", -0.984, 2.846, 24.974], ["Ru", 1.682, 2.187, 24.974], ["Ru", 4.348, 1.527, 24.974], ["Ru", 7.015, 0.867, 24.974], ["Ru", 9.681, 0.208, 24.974], ["Ru", -0.984, 8.564, 27.087], ["Ru", 1.682, 7.904, 27.087], ["Ru", 4.348, 7.244, 27.087], ["Ru", -2.888, 6.585, 27.087], ["Ru", -0.222, 5.925, 27.087], ["Ru", 2.444, 5.265, 27.087], ["Ru", 5.11, 4.606, 27.087], ["Ru", -2.126, 3.946, 27.087], ["Ru", 0.54, 3.286, 27.087], ["Ru", 3.206, 2.626, 27.087], ["Ru", 5.872, 1.967, 27.087], ["Ru", 8.538, 1.307, 27.087], ["Ru", 1.301, 0.647, 27.087], ["Ag", -1.589, 2.86, 13.708], ["Ag", -1.663, 5.692, 13.742], ["Ag", -1.638, 8.547, 13.713], ["Ag", 3.292, 2.844, 13.735], ["Ag", 3.246, 5.732, 13.666], ["Ag", 8.272, 0.019, 13.617], ["Ag", 0.874, 1.383, 13.675], ["Ag", 0.832, 4.301, 13.726], ["Ag", 0.808, 7.2, 13.698], ["Ag", 5.808, 1.474, 13.71], ["Ag", 5.746, 4.276, 13.712], ["Ag", 5.755, 7.094, 13.651], ["Ag", -2.476, 4.292, 11.314], ["Ag", -2.465, 7.142, 11.301], ["Ag", 2.487, 1.426, 11.296], ["Ag", 2.47, 4.279, 11.3], ["Ag", 2.468, 7.147, 11.276], ["Ag", 7.428, 1.445, 11.283], ["Ag", 0.006, 2.86, 11.301], ["Ag", -0.001, 5.717, 11.316], ["Ag", 4.956, 0.009, 11.299], ["Ag", 4.948, 2.862, 11.303], ["Ag", 4.946, 5.71, 11.282], ["Ag", 0.01, -0.002, 11.269], ["Ru", -0.988, 8.564, 18.682], ["Ru", 1.679, 7.9, 18.694], ["Ru", 4.351, 7.244, 18.702], ["Ru", -2.885, 6.583, 18.687], ["Ru", -0.224, 5.922, 18.68], ["Ru", 2.447, 5.264, 18.69], ["Ru", 5.116, 4.6, 18.686], ["Ru", -2.123, 3.945, 18.682], ["Ru", 0.54, 3.292, 18.684], ["Ru", 3.209, 2.628, 18.68], ["Ru", 5.87, 1.963, 18.685], ["Ru", 8.537, 1.307, 18.697], ["Ru", 1.303, 0.653, 18.693], ["Ru", -2.505, 8.125, 20.731], ["Ru", 0.156, 7.463, 20.729], ["Ru", 2.826, 6.804, 20.735], ["Ru", 5.496, 6.142, 20.733], ["Ru", -1.743, 5.485, 20.728], ["Ru", 0.922, 4.827, 20.729], ["Ru", 3.591, 4.165, 20.73], ["Ru", 6.257, 3.504, 20.729], ["Ru", -0.981, 2.849, 20.731], ["Ru", 1.686, 2.192, 20.73], ["Ru", 4.349, 1.527, 20.729], ["Ru", 7.013, 0.867, 20.733], ["Ru", 9.684, 0.21, 20.736], ["Ru", -0.983, 8.564, 22.852], ["Ru", 1.682, 7.904, 22.853], ["Ru", 4.35, 7.244, 22.854], ["Ru", -2.886, 6.585, 22.853], ["Ru", -0.221, 5.925, 22.852], ["Ru", 2.446, 5.264, 22.853], ["Ru", 5.112, 4.605, 22.853], ["Ru", -2.125, 3.946, 22.852], ["Ru", 0.541, 3.287, 22.853], ["Ru", 3.208, 2.627, 22.852], ["Ru", 5.872, 1.967, 22.853], ["Ru", 8.539, 1.308, 22.854], ["Ru", 1.304, 0.649, 22.853], ["Ag", 6.658, 5.075, 16.244], ["Ag", -0.611, 4.389, 16.215], ["Ag", 2.08, 3.733, 16.24], ["Ag", 4.747, 3.068, 16.218], ["Ag", 7.366, 2.395, 16.265], ["Ag", 0.125, 1.772, 16.284], ["Ag", 2.816, 1.121, 16.233], ["Ag", 5.485, 0.399, 16.254], ["Ag", 3.204, 8.332, 16.318], ["Ag", -4.018, 7.73, 16.3], ["Ag", -1.349, 7.044, 16.233], ["Ag", 1.332, 6.335, 16.265], ["Ag", 4.017, 5.712, 16.29]]}, "run_times": ["r²SCAN relaxation of a bulk crystal, in our DFT code, 2 runs (1 to 2 atoms): 7 s each on 8 vCPUs (AMD EPYC).", "r²SCAN relaxation of the bulk crystals on their common plane lattice, in our DFT code (1 atoms): 24 s on 16 vCPUs (Intel Xeon).", "search for the stack's forms with the learned potentials PET-MAD-XS and PET-MAD, 2 runs (126 atoms): 615 to 842 s each on 16 vCPUs (AMD EPYC, Intel Xeon).", "r²SCAN relaxation of the stack, in our DFT code, 7 runs (123 to 126 atoms): 283 to 2,689 s each on 16 vCPUs (AMD EPYC, Intel Xeon).", "r²SCAN single point of a strained bulk crystal, in our DFT code (1 atoms): 16 s on 16 vCPUs (AMD EPYC).", "r²SCAN single point, in our DFT code, 2 runs (125 to 126 atoms): 2,812 to 3,803 s each on 32 vCPUs (AMD EPYC 9755, Intel Xeon).", "r²SCAN relaxation of one of the parted halves, in our DFT code, 2 runs (60 to 65 atoms): 116 to 164 s each on 16 vCPUs (Intel Xeon, Intel Xeon 6975P-C).", "r²SCAN single point, in our DFT code, 2 runs (60 to 65 atoms): 1,346 to 1,692 s each on 16 vCPUs (Intel Xeon, Intel Xeon 6975P-C).", "PBEsol relaxation of a bulk crystal, in our DFT code, 2 runs (1 to 2 atoms): 8 to 10 s each on 8 vCPUs (AMD EPYC).", "PBEsol single point, in our DFT code, 2 runs (60 to 65 atoms): 514 to 670 s each on 16 vCPUs (Intel Xeon, Intel Xeon 6975P-C).", "RPBE relaxation of a bulk crystal, in our DFT code, 2 runs (1 to 2 atoms): 7 s each on 8 vCPUs (AMD EPYC).", "RPBE single point, in our DFT code, 2 runs (60 to 65 atoms): 459 to 567 s each on 16 vCPUs (AMD EPYC, Intel Xeon).", "PBEsol single point, in our DFT code (126 atoms): 44 s on one H100.", "RPBE single point, in our DFT code (126 atoms): 49 s on one H100.", "PBEsol single point of a strained bulk crystal, in our DFT code (1 atoms): 33 s on 16 vCPUs (Intel Xeon).", "RPBE single point of a strained bulk crystal, in our DFT code (1 atoms): 28 s on 16 vCPUs (Intel Xeon).", "r²SCAN transmission in our DFT code, 2 runs (251 to 252 atoms): 161 to 171 s each on one H100.", "PBEsol transmission in our DFT code (252 atoms): 132 s on one H100.", "LAK transmission in our DFT code (252 atoms): 213 s on one H100."]}